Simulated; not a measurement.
{"formula": "Sb2Te3", "space_group": "R-3m", "property": "barrier to an ion's migration", "of": {"ion": "Sb", "charge": 3, "mechanism": "vacancy", "path": "the easiest"}, "method": {"name": "HSE06 in a supercell, on paths from nudged elastic bands in the learned potential PET-MAD", "program": "The DFT code, with UPET 0.3.1 and ASE 3.30 for the paths", "known_error": "In our tests on 21 barriers of charged defects in insulators, nearly all of them vacancies, HSE06 missed the measured one by 0.16 eV on average and was too low in 17, where r²SCAN missed by 0.13 eV; none of those had a charge of over 2, for which supercells err more."}, "notes": ["The barrier is the least energy, above the lowest form of one isolated vacancy, at which the hops that were found join into an endless path. The energy to make the vacancy, its binding to other defects, and zero-point motion are left out.", "The potential's own values and the size corrections come from structures that the learned potential PET-MAD relaxed and DFT didn't. The potential was trained on r²SCAN, and has no notion of charge.", "Each energy has its own size correction, for the strain between the defect and its periodic copies, which the potential finds in a cell of 320 atoms. By a sum over point charges, the charge's interaction with its copies makes the barrier too high by about 0.7 eV divided by the static permittivity, which wasn't calculated.", "HSE06 samples the supercell's whole zone with a mesh of 4 k-points.", "Fixed settings of the search for hops, unless a run says otherwise: BFGS relaxes the defect's forms to 0.015 eV/Å or for 150 steps, whichever comes first. A band starts with 5 to 9 images between its ends, and has springs of 1 eV/Å² and the improved tangent. FIRE moves it to 0.3 eV/Å or for 25 steps, and then, with its top image climbing and looser limits for the others, to 0.04 eV/Å or for 80 steps. A band that passes a resting place is split there. A top image that hasn't settled is then moved on its own, by BFGS. A hop is given up if its ends relax to other places, if over 0.12 eV/Å is left on its top image, or if an atom jumps over 2.2 Å between images. In a larger cell BFGS relaxes each form and saddle to 0.01 eV/Å or for 110 steps, with a saddle kept from moving along its band. Any band still running 120 minutes into the search is stopped, and so is any relaxation at 180 minutes.", "Fixed settings of DFT's correction of a hop: it takes up to 10 quasi-Newton steps, which start from the potential's force constants and move no atom over 0.2 Å. They end once the next is predicted to change the energy by under 0.02 eV, or 0.06 after the last that is allowed, and that change is added. A saddle whose first forces reach 0.15 eV/Å (rms) is also tested by a step off it, if any step is left. HSE06 takes its own such steps after the semilocal functional's, from that one's geometry and force constants wherever it has settled the cell.", "The values leave out spin–orbit coupling.", "The remaining notes are on the crystal's structure and ground state.", "The ground state's two gaps alone don't show whether spin–orbit coupling has inverted the bands.", "Without spin–orbit coupling, a narrow gap in r²SCAN+rVV10 of a compound of Sb, Te, Hg or Tl can be too wide as well as too narrow.", "With spin–orbit coupling a gap in r²SCAN+rVV10 is usually too narrow, unless the bands are inverted, so it needn't be nearer the real one than the gap without."], "caution": "Some of these results are doubtful; see the notes after them.", "values": {"barrier_eV": 1.18, "path_crosses_the_crystal": "in the ab plane", "hops_calculated_in_DFT": [{"between": "two Sb sites", "length_Å": 4.28, "direction": "along a", "saddle_above_the_lowest_form_eV": 1.18}], "neighbours_of_the_moving_ion": {"at_the_limiting_saddle": "4 Te at 2.75 to 3.13 Å and 2 Sb at 3.56 to 4.09 Å", "nearest_other_atom_there": "Te at 4.28 Å", "nearest_Te_there_had_they_not_moved": "1.94 to 3.21 Å", "nearest_Te_when_it_is_on_its_lattice_site": "6 at 3.00 to 3.17 Å"}, "size_correction_in_the_barrier_eV": 0.03, "by_the_learned_potential_alone": {"barrier_eV": 1.37, "energies_along_the_limiting_hop_without_size_correction_eV": [0.0, 0.26, 1.06, 1.34, 1.34, 1.34, 1.07, 0.26, 0.0], "limiting_hop_bows_by_Å": 0.6}}, "structure": {"cell": {"a": 4.284, "c": 31}, "sites": [["Sb", "6c", 0, 0, 0.3971], ["Te", "3a", 0, 0, 0], ["Te", "6c", 0, 0, 0.2148]], "relaxed_in": "r²SCAN+rVV10", "starting_structure": "a measured one from the Crystallography Open Database"}, "ground_state": {"method": "r²SCAN+rVV10", "program": "dft", "energy_above_hull_meV_per_atom": 0, "magnetic_order": "none"}, "notes_on_the_results": {"notes": ["The supercell has 80 atoms and repeats every 14.3 Å, with the crystal's lattice held. The vacancy is made by removing Sb³⁺, against a uniform background charge, so no polaron goes with it. A real vacancy may take a lower charge than that. The lattice is r²SCAN+rVV10's, and HSE06's own could give another barrier. Nothing is added to HSE06 for the dispersion forces that the ground state's method has. The potential has no notion of charge, so its own energies may be those of another charge.", "For comparison, r²SCAN+rVV10 by the DFT code puts the limiting saddle 1.25 eV above the same form of the vacancy, with the same correction for the cell's size, where HSE06 has 1.18.", "On the vacancy as r²SCAN+rVV10 had relaxed it, HSE06 found forces of 0.11 eV/Å (rms), and took 1 step, which moved atoms by up to 0.04 Å. On the saddle as r²SCAN+rVV10 had relaxed it, HSE06 found forces of 0.13 eV/Å (rms), and took 1 step, which moved atoms by up to 0.08 Å.", "To the potential this lattice is squeezed, with a mean pressure of 0.9 GPa, which can shift its own values.", "In the supercell the potential has 1.34 eV for the saddle that limits its own easiest path, and on the same structures, with no atom moved, a second potential, PET-OMat, has 1.28 eV.", "The search follows a limited number of forms and hops, and can miss a lower path. Of 2 candidate hops, 1 was followed to a saddle.", "The remaining notes are on the crystal's structure and ground state.", "Learned potentials relaxed some other structures of this formula and put them higher, and DFT didn't calculate them, so one may still be lower."]}, "run_times": {"this_property": ["HSE06 single point (5 atoms, 50 k-points): 13 s on 16 vCPUs (AMD EPYC).", "HSE06 single point, 4 runs (79 atoms, 4 k-points, charged cell): 47 to 86 min each on 32 vCPUs (AMD EPYC), summing to 4.5 h.", "r²SCAN+rVV10 single point (5 atoms, 50 k-points): 5 s on 4 vCPUs (AMD EPYC).", "r²SCAN+rVV10 single point, 4 runs (79 atoms, 4 k-points, charged cell): 42 to 98 s each on 16 vCPUs (AMD EPYC), summing to 4.3 min.", "The learned potential PET-MAD, relaxations and nudged elastic bands for a vacancy's hops (79 atoms, at least 1 path, minima and saddles relaxed again with 319 atoms): 2.1 min on 16 vCPUs (AMD EPYC).", "The learned potential PET-MAD, finite-difference Hessian to precondition DFT's steps, 2 runs (79 atoms): 1.7 to 1.8 min each on 4 vCPUs (AMD EPYC).", "Together these used 147 vCPU-hours."]}}